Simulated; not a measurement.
{"formula": "K2PaSb2Se6", "space_group": "C2/m", "property": "effective masses", "method": {"name": "r²SCAN+rVV10 without spin–orbit coupling or phonons, as the bare bands' conductivity masses, averaged over each edge's carriers at 300 K", "program": "The DFT code and BoltzTraP2 26.3.1", "known_error": "We have no test on magnets or on bands as narrow as its holes', whose masses depend strongly on the functional, and whose real carriers often hop as small polarons."}, "notes": ["A carrier's mass is the harmonic mean over directions.", "The distance to the next band is the least at one k-point, among the states within 0.1 eV of the edge.", "The masses are averaged over magnetic domains.", "The moments are held in their order, which a real crystal may have lost at 300 K. Another order, even of nearly the same energy, can halve or double a heavy mass.", "Values are capped at 50 mₑ. A heavier mass is only rough, and the interpolation's noise can make it far too light.", "In reality an actinide's 5f bands are much changed by spin–orbit coupling and by correlation, which are left out, so the figures for any edge that is made of them are only a rough guide.", "The remaining notes are on the crystal's structure and ground state.", "Few compounds of Pa have been made, so a missing competing phase is likelier than usual.", "A partly filled 5f shell has several states in r²SCAN, and a calculation can end in one that is up to 0.1 eV per atom above the lowest, with another gap and another ranking of the magnetic orders.", "r²SCAN puts the filled 5f levels of protactinium too high and the empty ones too low, so the real gap may be much wider than r²SCAN's.", "With spin–orbit coupling a gap in r²SCAN+rVV10 is usually too narrow, so it needn't be nearer the real one than the gap without.", "r²SCAN+rVV10 can choose the wrong magnetic order, or give one to a crystal that really has none."], "caution": "Some of these results are doubtful; see the notes after them.", "values": {"electron_mass_mₑ": 1.1, "electron_masses_by_direction_mₑ": {"along a": 0.74, "along b": 0.84, "normal to the ab plane": 12}, "electron_density_of_states_mass_mₑ": 1.6, "effective_density_of_conduction_states_at_300_K_per_cm3": 5.1e+19, "distance_to_the_next_conduction_band_of_its_spin_eV": 0.03, "hole_mass_mₑ": "over 50", "hole_masses_by_direction_mₑ": {"at 11° from a": "over 50", "along b": "over 50", "at 11° from the normal to the ab plane": "over 50"}, "hole_density_of_states_mass_mₑ": 20, "effective_density_of_valence_states_at_300_K_per_cm3": 2.2e+21, "distance_to_the_next_valence_band_of_its_spin_eV": 1.08}, "structure": {"cell": {"a": 7.212, "b": 12.533, "c": 8.072, "beta": 107.9}, "sites": [["K", "4g", 0, 0.1678, 0], ["Pa", "2c", 0, 0, 0.5], ["Sb", "4h", 0, 0.3313, 0.5], ["Se", "4i", 0.2606, 0, 0.2944], ["Se", "8j", 0.2362, 0.1667, 0.7057]], "relaxed_in": "r²SCAN+rVV10", "starting_structure": "a calculated one from the Alexandria database"}, "ground_state": {"method": "r²SCAN+rVV10", "program": "dft", "energy_above_hull_meV_per_atom": 39, "magnetic_order": "antiferromagnetic"}, "notes_on_the_results": {"notes": ["Holes: 560 mₑ at 11° from a, 970 along b and 1400 at 11° from the normal to the ab plane, with a harmonic mean of 850. Their density-of-states mass, with all bands and valleys, is 19.9 mₑ. At the edge's own wavevector, the next band of its spin lies 1.11 eV lower. Among the states within 0.1 eV of the edge, that vertical distance falls to about 1.08 eV.", "The gap of these bands, 0.78 eV, is well under HSE06's, 2.10, so their edges may be other states than the real ones, or have other shapes.", "The magnetic cell is twice as large as the crystal's primitive cell. That folds the bands, so the next band can be the same one, brought from another wavevector.", "The remaining notes are on the crystal's structure and ground state.", "The ground state's moments on protactinium are the spins alone, without the orbital moments that spin–orbit coupling brings. The real moments on protactinium, and their order, may be quite different, or they may vanish.", "The ground state's band edges weren't searched for again with spin–orbit coupling, so its gap with that may be too wide."]}, "run_times": {"this_property": ["r²SCAN+rVV10 single point with band energies, 5 runs (22 atoms, 72 k-points, spin-polarised): from 2.3 min (bands at 46 k-points) to 6.4 min (bands at 320 k-points) on 16 vCPUs (Intel Xeon), summing to 21 min.", "BoltzTraP2, band interpolation and Boltzmann transport (22 atoms, 14 bands, 575 irreducible k-points): 5 s on 4 vCPUs (Intel Xeon).", "Together these used 5.6 vCPU-hours."]}}